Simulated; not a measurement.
{"material": "amorphous In₂Si₂O₇ on GaSb", "family": "amorphous insulators on silicon, germanium and other cubic channels", "design": {"channel": "GaSb", "host": "Si", "guest": "In", "share": 0.5, "nitrogen": 0}, "what": "one periodic stack of amorphous In₂Si₂O₇ and GaSb(001), with two interfaces", "formula": "Ga48In32O124Sb40Si32", "method": "A stack is periodic, with two abrupt interfaces on GaSb(001), and has no native oxide, interlayer, hydrogen or fixed charge. Both of the channel's faces end in Ga. The insulator has just enough extra anions to take the electrons of the faces' cut bonds. The insulator was melted and quenched between the faces by the learned potential PET-MAD, with every mass set to 25 u, under restraints that keep the channel whole, its back bonds free of anions, the anions apart and the film unpolarised. Then r²SCAN relaxed it for up to about eight steps at one k-point, with the channel's inner planes held, and lined up the two sides by the potentials at their atoms. The insulator's edges are medians over 6 cells of the glass alone, which PET-MAD quenched and r²SCAN relaxed. They are from PBE0 with 1/ε∞ of exact exchange, in one snapshot of PET-MAD's zero-point and 300 K vibrations. The channel's edges are HSE06's at r²SCAN's lattice, with the valence edge raised as spin–orbit coupling raises r²SCAN's. The code is our DFT code, but for the channel's lattice and spin–orbit shift and the glass's ε∞, which are VASP's.", "check_against_measurements": {"summary": "This method failed its check, against internal photoemission from one group on 12 channels and photoemission from seven groups on silicon. Between channels, a change in the insulator's conduction edge over the channel's valence edge was 0.68 eV off (root mean square), where 0.5 was allowed and predicting no change gives 0.70. A change of insulator was 0.69 eV off for electrons, against 0.64, and 0.87 for holes, against 0.92. Without silica, both were about twice as far off as predicting no change. Against internal photoemission, the conduction edges of insulators other than silica lay 0.5 eV too low on silicon, on average, and 0.5 eV too high on germanium. Barriers for holes were 0.7 eV too high on average, and Al₂O₃'s and HfO₂'s on silicon 0.9 to 2.3 eV too high. Nine of the alloy channels weren't compared, SiGe among them. The channel's gap, which the barrier for electrons subtracts, is unchecked, as are the density, the permittivity and the bonds.", "properties": {}}, "caveats": ["The potential feels no long-range field, and it sets where the ions near the interface end up, and so the interface's dipole. Melting eight pairs again in r²SCAN moved their mean barriers by up to 0.7 eV, and the standard errors leave that out.", "A stack has a gap if r²SCAN gives it over 0.3 eV at its one k-point. The others are averaged in, and the mean is unsound if they are the majority.", "By our own rule, a cell is partly crystallised if its cations' strongest Bragg peak is over half a perfect crystal's. Glassy ones have 0.15 to 0.4 of it, and some lie between.", "The hybrid's gaps of these glasses can miss those of real films by about 2 eV either way. Silica's is 9.9 eV against a measured 8.9 (Afanas'ev and Stesmans, 2000)."], "this_stack": {"electron_barrier_ev": null, "hole_barrier_ev": null, "r2scan_gap_at_one_k_point_ev": 0.116}, "mean_of_all_stacks": {"electron_barrier_ev": null, "hole_barrier_ev": null, "percent_with_a_gap": 0.0}, "partly_crystallised": false, "strongest_bragg_peak_of_the_cations": 0.16, "mean_atom_of_the_channel_faces": {"bonds_to_insulator_anions": 2.312, "bonds_to_insulator_cations": 0.0, "bonds_along_the_face": 0.0, "share_with_under_four_bonds": 0.0}, "largest_force_left_ev_angstrom": 0.077, "quench_ps": 14.7, "structure_from_learned_potential": {"lattice_angstrom": [[12.272, 0.0, 0.0], [0.0, 12.272, 0.0], [0.0, 0.0, 34.359]], "sites_fractional": [["Ga", 0.0391, 0.0454, 0.4437], ["Ga", 0.2248, 0.2426, 0.4437], ["Ga", 0.9851, 0.5044, 0.4446], ["Ga", 0.2769, 0.7661, 0.4423], ["Ga", 0.4859, 0.9931, 0.4359], ["Ga", 0.7319, 0.2258, 0.4499], ["Ga", 0.5145, 0.4996, 0.4517], ["Ga", 0.7021, 0.7013, 0.4512], ["Sb", 0.1147, 0.3791, 0.4002], ["Sb", 0.3684, 0.1364, 0.3992], ["Sb", 0.1285, 0.8795, 0.4026], ["Sb", 0.3813, 0.6156, 0.4026], ["Sb", 0.6283, 0.3706, 0.4042], ["Sb", 0.8783, 0.1309, 0.4023], ["Sb", 0.6282, 0.865, 0.4024], ["Sb", 0.8615, 0.6305, 0.4021], ["Ga", 0.9979, 0.251, 0.3562], ["Ga", 0.2492, 0.9993, 0.3567], ["Ga", 0.9978, 0.752, 0.3593], ["Ga", 0.2491, 0.5001, 0.3582], ["Ga", 0.5045, 0.2545, 0.3574], ["Ga", 0.7528, 0.9989, 0.3591], ["Ga", 0.4984, 0.7471, 0.3576], ["Ga", 0.7488, 0.4974, 0.3582], ["Sb", 0.125, 0.125, 0.3125], ["Sb", 0.375, 0.375, 0.3125], ["Sb", 0.125, 0.625, 0.3125], ["Sb", 0.375, 0.875, 0.3125], ["Sb", 0.625, 0.125, 0.3125], ["Sb", 0.875, 0.375, 0.3125], ["Sb", 0.625, 0.625, 0.3125], ["Sb", 0.875, 0.875, 0.3125], ["Ga", 0.0, 0.0, 0.2679], ["Ga", 0.25, 0.25, 0.2679], ["Ga", 0.0, 0.5, 0.2679], ["Ga", 0.25, 0.75, 0.2679], ["Ga", 0.5, 0.0, 0.2679], ["Ga", 0.75, 0.25, 0.2679], ["Ga", 0.5, 0.5, 0.2679], ["Ga", 0.75, 0.75, 0.2679], ["Sb", 0.125, 0.375, 0.2232], ["Sb", 0.375, 0.125, 0.2232], ["Sb", 0.125, 0.875, 0.2232], ["Sb", 0.375, 0.625, 0.2232], ["Sb", 0.625, 0.375, 0.2232], ["Sb", 0.875, 0.125, 0.2232], ["Sb", 0.625, 0.875, 0.2232], ["Sb", 0.875, 0.625, 0.2232], ["Ga", 0.0, 0.25, 0.1786], ["Ga", 0.25, 0.0, 0.1786], ["Ga", 0.0, 0.75, 0.1786], ["Ga", 0.25, 0.5, 0.1786], ["Ga", 0.5, 0.25, 0.1786], ["Ga", 0.75, 0.0, 0.1786], ["Ga", 0.5, 0.75, 0.1786], ["Ga", 0.75, 0.5, 0.1786], ["Sb", 0.125, 0.125, 0.1339], ["Sb", 0.375, 0.375, 0.1339], ["Sb", 0.125, 0.625, 0.1339], ["Sb", 0.375, 0.875, 0.1339], ["Sb", 0.625, 0.125, 0.1339], ["Sb", 0.875, 0.375, 0.1339], ["Sb", 0.625, 0.625, 0.1339], ["Sb", 0.875, 0.875, 0.1339], ["Ga", 0.998, 0.0005, 0.088], ["Ga", 0.2574, 0.2434, 0.0849], ["Ga", 0.9977, 0.5043, 0.0865], ["Ga", 0.2566, 0.7422, 0.0912], ["Ga", 0.5008, 0.0012, 0.0863], ["Ga", 0.752, 0.2488, 0.0881], ["Ga", 0.5046, 0.494, 0.092], ["Ga", 0.7535, 0.7533, 0.0878], ["Sb", 0.146, 0.3912, 0.0447], ["Sb", 0.3818, 0.1151, 0.0366], ["Sb", 0.1416, 0.8722, 0.0484], ["Sb", 0.3838, 0.6171, 0.0488], ["Sb", 0.624, 0.3797, 0.0458], ["Sb", 0.871, 0.1219, 0.0433], ["Sb", 0.6342, 0.8832, 0.0409], ["Sb", 0.883, 0.6432, 0.0426], ["Ga", 0.9951, 0.2745, 0.011], ["Ga", 0.2837, 0.9359, 0.9902], ["Ga", 0.0724, 0.746, 0.9915], ["Ga", 0.2975, 0.4894, 0.9925], ["Ga", 0.5023, 0.2663, 0.9921], ["Ga", 0.7167, 0.0358, 0.9872], ["Ga", 0.5049, 0.74, 0.0031], ["Ga", 0.7118, 0.5543, 0.008], ["O", 0.2555, 0.0991, 0.5532], ["O", 0.861, 0.9015, 0.8073], ["O", 0.6567, 0.4095, 0.875], ["O", 0.4586, 0.4666, 0.7368], ["Si", 0.0158, 0.7926, 0.7232], ["In", 0.7167, 0.1214, 0.8446], ["In", 0.2713, 0.2044, 0.7361], ["O", 0.9193, 0.9816, 0.6121], ["O", 0.7831, 0.7593, 0.6488], ["O", 0.6993, 0.2703, 0.8184], ["O", 0.2052, 0.8882, 0.8851], ["O", 0.8852, 0.1979, 0.5897], ["In", 0.0907, 0.9414, 0.9248], ["O", 0.376, 0.7313, 0.8803], ["O", 0.3562, 0.9171, 0.8346], ["O", 0.8901, 0.4348, 0.4759], ["O", 0.6575, 0.1763, 0.9787], ["Si", 0.3536, 0.3772, 0.5156], ["Si", 0.8911, 0.3393, 0.5081], ["Si", 0.5835, 0.773, 0.7856], ["Si", 0.6855, 0.2555, 0.9407], ["O", 0.9455, 0.0708, 0.7396], ["O", 0.5023, 0.0677, 0.6777], ["In", 0.732, 0.2576, 0.5657], ["O", 0.913, 0.1382, 0.6627], ["In", 0.9773, 0.211, 0.8559], ["Si", 0.8417, 0.7913, 0.7833], ["O", 0.0301, 0.5283, 0.7848], ["O", 0.9558, 0.9817, 0.4807], ["O", 0.3939, 0.8209, 0.9774], ["O", 0.7306, 0.0938, 0.617], ["Si", 0.8643, 0.0977, 0.6212], ["Si", 0.8596, 0.1623, 0.7581], ["Si", 0.6607, 0.8706, 0.9215], ["O", 0.2931, 0.3519, 0.7631], ["O", 0.2394, 0.7207, 0.4909], ["O", 0.5764, 0.252, 0.6557], ["Si", 0.5034, 0.7159, 0.8731], ["O", 0.378, 0.2908, 0.5515], ["Si", 0.8642, 0.4162, 0.9547], ["O", 0.7249, 0.9429, 0.8879], ["O", 0.0689, 0.1158, 0.9028], ["In", 0.4332, 0.1348, 0.5662], ["In", 0.8292, 0.3723, 0.6981], ["O", 0.5448, 0.7539, 0.8306], ["O", 0.6317, 0.1153, 0.4622], ["O", 0.2033, 0.0544, 0.7098], ["O", 0.0358, 0.7844, 0.4955], ["In", 0.3037, 0.7284, 0.9339], ["O", 0.0594, 0.8487, 0.6828], ["O", 0.5357, 0.5877, 0.8825], ["O", 0.7529, 0.477, 0.8126], ["Si", 0.1163, 0.678, 0.4988], ["O", 0.7321, 0.1266, 0.7498], ["O", 0.7133, 0.8177, 0.5682], ["O", 0.0855, 0.5912, 0.883], ["Si", 0.4144, 0.8898, 0.5038], ["O", 0.8837, 0.1364, 0.8049], ["O", 0.4023, 0.3638, 0.8937], ["Si", 0.1048, 0.3634, 0.6863], ["O", 0.89, 0.877, 0.5405], ["O", 0.8611, 0.0946, 0.8753], ["In", 0.275, 0.3161, 0.6059], ["In", 0.9705, 0.356, 0.6003], ["O", 0.7599, 0.777, 0.4913], ["O", 0.0985, 0.6274, 0.5415], ["O", 0.1366, 0.9908, 0.8172], ["O", 0.0596, 0.2278, 0.9669], ["O", 0.7667, 0.5095, 0.9577], ["O", 0.086, 0.8646, 0.7555], ["O", 0.0113, 0.5189, 0.601], ["In", 0.6009, 0.0068, 0.6333], ["Si", 0.8894, 0.7956, 0.9333], ["O", 0.238, 0.25, 0.9259], ["In", 0.3869, 0.4423, 0.6788], ["Si", 0.2176, 0.9704, 0.5572], ["O", 0.8864, 0.2835, 0.7447], ["O", 0.5026, 0.9864, 0.584], ["O", 0.4883, 0.0079, 0.4966], ["Si", 0.0723, 0.6245, 0.5877], ["O", 0.7609, 0.3682, 0.6444], ["O", 0.2992, 0.8248, 0.6702], ["O", 0.1851, 0.8284, 0.9605], ["In", 0.048, 0.1006, 0.6922], ["O", 0.9136, 0.6785, 0.9155], ["O", 0.0487, 0.6651, 0.7241], ["O", 0.7805, 0.2611, 0.4997], ["O", 0.5581, 0.065, 0.8477], ["O", 0.0982, 0.9582, 0.5366], ["O", 0.6604, 0.1803, 0.9029], ["O", 0.2948, 0.1133, 0.7884], ["O", 0.5962, 0.156, 0.5394], ["Si", 0.6127, 0.0661, 0.5055], ["O", 0.5128, 0.1226, 0.7585], ["O", 0.373, 0.3628, 0.9736], ["Si", 0.3606, 0.2982, 0.9305], ["In", 0.0724, 0.6547, 0.8282], ["Si", 0.1053, 0.5611, 0.7467], ["O", 0.8287, 0.0316, 0.9503], ["O", 0.1162, 0.2039, 0.8233], ["In", 0.6233, 0.5341, 0.7157], ["In", 0.6118, 0.0128, 0.7297], ["O", 0.9995, 0.2683, 0.505], ["O", 0.1943, 0.6459, 0.6084], ["Si", 0.2034, 0.107, 0.8235], ["O", 0.6152, 0.3518, 0.5908], ["In", 0.371, 0.6424, 0.7531], ["O", 0.3124, 0.9096, 0.5316], ["O", 0.9052, 0.3903, 0.9978], ["In", 0.492, 0.4381, 0.8512], ["Si", 0.3095, 0.9661, 0.876], ["O", 0.1468, 0.1297, 0.4671], ["In", 0.8622, 0.5388, 0.7759], ["O", 0.0765, 0.6228, 0.9614], ["Si", 0.999, 0.8998, 0.5131], ["O", 0.8072, 0.3057, 0.9373], ["In", 0.6158, 0.512, 0.9282], ["O", 0.9015, 0.6885, 0.8041], ["In", 0.2181, 0.8198, 0.8145], ["O", 0.5733, 0.8344, 0.6362], ["Si", 0.1424, 0.1659, 0.9393], ["Si", 0.7521, 0.3766, 0.8424], ["O", 0.4359, 0.6978, 0.5997], ["O", 0.3887, 0.1856, 0.6237], ["O", 0.6083, 0.9645, 0.9492], ["Si", 0.6713, 0.7935, 0.6682], ["In", 0.5213, 0.0784, 0.9091], ["O", 0.1178, 0.249, 0.7107], ["O", 0.6677, 0.3684, 0.7258], ["O", 0.2745, 0.0914, 0.8636], ["In", 0.335, 0.5748, 0.5825], ["Si", 0.8368, 0.0001, 0.9056], ["O", 0.9262, 0.8971, 0.9013], ["O", 0.9698, 0.8362, 0.9672], ["In", 0.1403, 0.2103, 0.5268], ["Si", 0.6294, 0.3661, 0.6375], ["In", 0.869, 0.8271, 0.6047], ["O", 0.597, 0.3523, 0.9511], ["O", 0.8896, 0.8046, 0.738], ["O", 0.3954, 0.5146, 0.8075], ["Si", 0.4628, 0.191, 0.6639], ["Si", 0.0138, 0.5876, 0.9216], ["O", 0.3748, 0.4463, 0.6178], ["O", 0.2565, 0.3072, 0.4918], ["O", 0.5751, 0.7857, 0.9049], ["O", 0.3629, 0.6082, 0.692], ["In", 0.6121, 0.2627, 0.7649], ["O", 0.0157, 0.7416, 0.6021], ["O", 0.6007, 0.6946, 0.6873], ["O", 0.3024, 0.4853, 0.5348], ["O", 0.702, 0.9752, 0.5162], ["O", 0.4891, 0.3343, 0.7999], ["O", 0.5349, 0.6746, 0.7596], ["O", 0.0874, 0.5914, 0.4656], ["O", 0.869, 0.337, 0.8585], ["O", 0.8606, 0.3795, 0.5522], ["O", 0.3128, 0.5717, 0.9502], ["Si", 0.4013, 0.4127, 0.7763], ["O", 0.7604, 0.8051, 0.9429], ["In", 0.5396, 0.8136, 0.5754], ["O", 0.4518, 0.4036, 0.4859], ["O", 0.5646, 0.4651, 0.6607], ["O", 0.6813, 0.9135, 0.6897], ["In", 0.1606, 0.8034, 0.6342], ["O", 0.3948, 0.9714, 0.9108], ["O", 0.2126, 0.9281, 0.6005], ["In", 0.4364, 0.7253, 0.6597], ["O", 0.5937, 0.6231, 0.9791], ["O", 0.7142, 0.7613, 0.78], ["O", 0.2158, 0.3757, 0.6611], ["O", 0.5521, 0.8995, 0.773], ["In", 0.2361, 0.8932, 0.7201], ["O", 0.1904, 0.049, 0.9582], ["O", 0.3182, 0.8109, 0.7631], ["O", 0.9569, 0.4677, 0.9268], ["O", 0.6083, 0.6015, 0.4686], ["Si", 0.7611, 0.8598, 0.5263], ["In", 0.4506, 0.026, 0.8026], ["O", 0.4962, 0.7995, 0.5186], ["O", 0.8007, 0.5368, 0.7208], ["O", 0.1254, 0.2876, 0.5813], ["O", 0.2176, 0.5951, 0.7656], ["O", 0.0998, 0.4638, 0.7163], ["O", 0.3922, 0.2589, 0.6955], ["O", 0.3803, 0.8787, 0.4577], ["In", 0.9912, 0.9871, 0.7892], ["O", 0.9895, 0.3586, 0.6628], ["O", 0.4428, 0.1966, 0.9432]]}, "structure_after_r2scan": {"lattice_angstrom": [[12.272, 0.0, 0.0], [0.0, 12.272, 0.0], [0.0, 0.0, 34.359]], "sites_fractional": [["Ga", 0.0368, 0.0449, 0.444], ["Ga", 0.2239, 0.241, 0.4437], ["Ga", 0.9846, 0.5044, 0.4446], ["Ga", 0.2737, 0.7659, 0.4442], ["Ga", 0.4806, 0.9886, 0.4365], ["Ga", 0.7323, 0.2262, 0.4507], ["Ga", 0.5134, 0.5004, 0.4522], ["Ga", 0.7009, 0.7032, 0.4513], ["Sb", 0.1139, 0.3789, 0.4008], ["Sb", 0.3691, 0.1356, 0.4001], ["Sb", 0.1281, 0.8802, 0.4031], ["Sb", 0.3785, 0.6165, 0.4039], ["Sb", 0.6286, 0.371, 0.405], ["Sb", 0.8771, 0.1316, 0.4026], ["Sb", 0.6258, 0.8654, 0.403], ["Sb", 0.8605, 0.6312, 0.4025], ["Ga", 0.9978, 0.2511, 0.3564], ["Ga", 0.2495, 0.9989, 0.357], ["Ga", 0.9976, 0.7516, 0.3597], ["Ga", 0.2488, 0.4997, 0.3586], ["Ga", 0.5055, 0.255, 0.3579], ["Ga", 0.7521, 0.9986, 0.3595], ["Ga", 0.4971, 0.7456, 0.3581], ["Ga", 0.7493, 0.4975, 0.3585], ["Sb", 0.125, 0.125, 0.3125], ["Sb", 0.375, 0.375, 0.3125], ["Sb", 0.125, 0.625, 0.3125], ["Sb", 0.375, 0.875, 0.3125], ["Sb", 0.625, 0.125, 0.3125], ["Sb", 0.875, 0.375, 0.3125], ["Sb", 0.625, 0.625, 0.3125], ["Sb", 0.875, 0.875, 0.3125], ["Ga", 0.0, 0.0, 0.2679], ["Ga", 0.25, 0.25, 0.2679], ["Ga", 0.0, 0.5, 0.2679], ["Ga", 0.25, 0.75, 0.2679], ["Ga", 0.5, 0.0, 0.2679], ["Ga", 0.75, 0.25, 0.2679], ["Ga", 0.5, 0.5, 0.2679], ["Ga", 0.75, 0.75, 0.2679], ["Sb", 0.125, 0.375, 0.2232], ["Sb", 0.375, 0.125, 0.2232], ["Sb", 0.125, 0.875, 0.2232], ["Sb", 0.375, 0.625, 0.2232], ["Sb", 0.625, 0.375, 0.2232], ["Sb", 0.875, 0.125, 0.2232], ["Sb", 0.625, 0.875, 0.2232], ["Sb", 0.875, 0.625, 0.2232], ["Ga", 0.0, 0.25, 0.1786], ["Ga", 0.25, 0.0, 0.1786], ["Ga", 0.0, 0.75, 0.1786], ["Ga", 0.25, 0.5, 0.1786], ["Ga", 0.5, 0.25, 0.1786], ["Ga", 0.75, 0.0, 0.1786], ["Ga", 0.5, 0.75, 0.1786], ["Ga", 0.75, 0.5, 0.1786], ["Sb", 0.125, 0.125, 0.1339], ["Sb", 0.375, 0.375, 0.1339], ["Sb", 0.125, 0.625, 0.1339], ["Sb", 0.375, 0.875, 0.1339], ["Sb", 0.625, 0.125, 0.1339], ["Sb", 0.875, 0.375, 0.1339], ["Sb", 0.625, 0.625, 0.1339], ["Sb", 0.875, 0.875, 0.1339], ["Ga", 0.9981, 1.0, 0.0885], ["Ga", 0.2563, 0.2431, 0.0857], ["Ga", 0.9986, 0.5035, 0.087], ["Ga", 0.2566, 0.7417, 0.0919], ["Ga", 0.5013, 0.9997, 0.0867], ["Ga", 0.7527, 0.2477, 0.0883], ["Ga", 0.5053, 0.4931, 0.0926], ["Ga", 0.7549, 0.7527, 0.0879], ["Sb", 0.1431, 0.3885, 0.0439], ["Sb", 0.3776, 0.1108, 0.0365], ["Sb", 0.1375, 0.8684, 0.0487], ["Sb", 0.3801, 0.6131, 0.0494], ["Sb", 0.6221, 0.3774, 0.0455], ["Sb", 0.8719, 0.1203, 0.0427], ["Sb", 0.6335, 0.8804, 0.0407], ["Sb", 0.8841, 0.6414, 0.0411], ["Ga", 0.9912, 0.2744, 0.0107], ["Ga", 0.2812, 0.9286, 0.9919], ["Ga", 0.0668, 0.7429, 0.9918], ["Ga", 0.2917, 0.4864, 0.9933], ["Ga", 0.4929, 0.2643, 0.9942], ["Ga", 0.7195, 0.0341, 0.9889], ["Ga", 0.5032, 0.7359, 0.0055], ["Ga", 0.7083, 0.5522, 0.0089], ["O", 0.2544, 0.0961, 0.5522], ["O", 0.8547, 0.8985, 0.8063], ["O", 0.6511, 0.4036, 0.8757], ["O", 0.4555, 0.4626, 0.7372], ["Si", 0.0131, 0.7865, 0.7249], ["In", 0.692, 0.1179, 0.8508], ["In", 0.2668, 0.2012, 0.7369], ["O", 0.92, 0.9808, 0.6126], ["O", 0.7832, 0.7605, 0.6499], ["O", 0.6978, 0.2601, 0.8204], ["O", 0.1896, 0.8848, 0.8839], ["O", 0.8805, 0.1965, 0.589], ["In", 0.0845, 0.9398, 0.9265], ["O", 0.3713, 0.7275, 0.8819], ["O", 0.3466, 0.9077, 0.8351], ["O", 0.8884, 0.4398, 0.477], ["O", 0.6531, 0.1721, 0.9813], ["Si", 0.3516, 0.3756, 0.5159], ["Si", 0.8897, 0.3439, 0.5089], ["Si", 0.5788, 0.7674, 0.7869], ["Si", 0.676, 0.2508, 0.9432], ["O", 0.9407, 0.0638, 0.7371], ["O", 0.4995, 0.0667, 0.6793], ["In", 0.7295, 0.2597, 0.5652], ["O", 0.9151, 0.1418, 0.6613], ["In", 0.9717, 0.2091, 0.8555], ["Si", 0.8367, 0.7867, 0.7834], ["O", 0.024, 0.5212, 0.786], ["O", 0.9535, 0.9868, 0.4823], ["O", 0.3915, 0.8155, 0.9801], ["O", 0.73, 0.0895, 0.6191], ["Si", 0.863, 0.0966, 0.621], ["Si", 0.8623, 0.1599, 0.7573], ["Si", 0.6555, 0.867, 0.9222], ["O", 0.2914, 0.3477, 0.7638], ["O", 0.2344, 0.723, 0.4931], ["O", 0.5717, 0.2492, 0.6553], ["Si", 0.4983, 0.7105, 0.8744], ["O", 0.3768, 0.289, 0.5519], ["Si", 0.8552, 0.4117, 0.956], ["O", 0.7164, 0.9395, 0.8878], ["O", 0.0591, 0.1139, 0.9019], ["In", 0.4317, 0.1327, 0.5668], ["In", 0.8257, 0.3704, 0.6978], ["O", 0.5408, 0.7465, 0.8316], ["O", 0.633, 0.1165, 0.4633], ["O", 0.1998, 0.0504, 0.7104], ["O", 0.0294, 0.7848, 0.4916], ["In", 0.3028, 0.7247, 0.9362], ["O", 0.0638, 0.8414, 0.6851], ["O", 0.5299, 0.5822, 0.8837], ["O", 0.7423, 0.4675, 0.8115], ["Si", 0.1103, 0.6795, 0.4979], ["O", 0.7335, 0.125, 0.7507], ["O", 0.7137, 0.8179, 0.5688], ["O", 0.0754, 0.5779, 0.8821], ["Si", 0.4163, 0.8881, 0.5054], ["O", 0.8992, 0.1381, 0.8025], ["O", 0.3969, 0.3582, 0.8951], ["Si", 0.1014, 0.3611, 0.6864], ["O", 0.8911, 0.8744, 0.5408], ["O", 0.8484, 0.092, 0.8729], ["In", 0.2727, 0.3161, 0.6057], ["In", 0.9708, 0.3526, 0.6], ["O", 0.7602, 0.7754, 0.4919], ["O", 0.0822, 0.6318, 0.5404], ["O", 0.1322, 0.9913, 0.8162], ["O", 0.0448, 0.2342, 0.9639], ["O", 0.7586, 0.5057, 0.9584], ["O", 0.0809, 0.859, 0.7576], ["O", 0.0223, 0.5128, 0.6011], ["In", 0.599, 0.0054, 0.6355], ["Si", 0.8857, 0.7938, 0.9321], ["O", 0.2291, 0.2471, 0.926], ["In", 0.3826, 0.4398, 0.6793], ["Si", 0.2174, 0.9679, 0.5575], ["O", 0.8867, 0.2812, 0.743], ["O", 0.5019, 0.9858, 0.5858], ["O", 0.4893, 0.006, 0.4975], ["Si", 0.0718, 0.6239, 0.5871], ["O", 0.756, 0.366, 0.6445], ["O", 0.2992, 0.822, 0.6696], ["O", 0.1844, 0.8269, 0.9611], ["In", 0.0463, 0.0978, 0.6916], ["O", 0.9106, 0.6757, 0.9152], ["O", 0.045, 0.6592, 0.7259], ["O", 0.7793, 0.2652, 0.5005], ["O", 0.5373, 0.058, 0.8518], ["O", 0.1021, 0.948, 0.535], ["O", 0.6445, 0.1741, 0.9064], ["O", 0.292, 0.1109, 0.7892], ["O", 0.5958, 0.1539, 0.5403], ["Si", 0.6131, 0.0653, 0.5059], ["O", 0.5144, 0.1164, 0.7619], ["O", 0.3637, 0.3577, 0.9749], ["Si", 0.3518, 0.2933, 0.9318], ["In", 0.0662, 0.6483, 0.829], ["Si", 0.1003, 0.5547, 0.7483], ["O", 0.8234, 0.0297, 0.9488], ["O", 0.1173, 0.2062, 0.8254], ["In", 0.6191, 0.5296, 0.7167], ["In", 0.613, 0.0087, 0.7328], ["O", 0.9986, 0.2735, 0.5062], ["O", 0.1964, 0.6498, 0.6046], ["Si", 0.1998, 0.1062, 0.8244], ["O", 0.6116, 0.3516, 0.5908], ["In", 0.3652, 0.638, 0.7544], ["O", 0.3183, 0.9061, 0.5353], ["O", 0.8938, 0.3861, 0.9994], ["In", 0.4866, 0.4329, 0.8528], ["Si", 0.2987, 0.957, 0.8765], ["O", 0.1437, 0.1304, 0.4675], ["In", 0.8559, 0.5331, 0.7773], ["O", 0.0762, 0.6221, 0.96], ["Si", 0.9976, 0.8983, 0.5122], ["O", 0.7969, 0.302, 0.9381], ["In", 0.6052, 0.5072, 0.9308], ["O", 0.8959, 0.684, 0.8049], ["In", 0.2048, 0.8194, 0.8135], ["O", 0.5735, 0.8325, 0.6375], ["Si", 0.1297, 0.1663, 0.9389], ["Si", 0.7464, 0.3711, 0.8434], ["O", 0.4389, 0.6946, 0.6004], ["O", 0.3844, 0.1832, 0.6243], ["O", 0.6021, 0.9588, 0.9502], ["Si", 0.6705, 0.7907, 0.6696], ["In", 0.5044, 0.0674, 0.9139], ["O", 0.115, 0.2461, 0.7104], ["O", 0.6647, 0.3637, 0.7262], ["O", 0.2715, 0.0842, 0.864], ["In", 0.3377, 0.5743, 0.5817], ["Si", 0.8304, 0.9973, 0.9041], ["O", 0.919, 0.8943, 0.8998], ["O", 0.9689, 0.8354, 0.9653], ["In", 0.1389, 0.2089, 0.5263], ["Si", 0.6248, 0.3636, 0.6377], ["In", 0.868, 0.8263, 0.6051], ["O", 0.587, 0.3474, 0.953], ["O", 0.8859, 0.7977, 0.7382], ["O", 0.3926, 0.5103, 0.8078], ["Si", 0.4585, 0.188, 0.6645], ["Si", 0.0081, 0.5822, 0.9219], ["O", 0.3716, 0.4464, 0.6182], ["O", 0.2559, 0.3057, 0.4919], ["O", 0.5708, 0.7808, 0.9056], ["O", 0.3595, 0.606, 0.6929], ["In", 0.613, 0.2585, 0.7664], ["O", 0.0132, 0.7367, 0.6046], ["O", 0.6004, 0.69, 0.6877], ["O", 0.2961, 0.4812, 0.5359], ["O", 0.7029, 0.9745, 0.5166], ["O", 0.4884, 0.3312, 0.8005], ["O", 0.529, 0.6706, 0.7603], ["O", 0.0895, 0.5913, 0.4646], ["O", 0.866, 0.3384, 0.8586], ["O", 0.8588, 0.3826, 0.5534], ["O", 0.3162, 0.5675, 0.9512], ["Si", 0.3999, 0.4084, 0.7769], ["O", 0.7573, 0.8026, 0.9427], ["In", 0.5403, 0.8138, 0.5765], ["O", 0.4505, 0.4061, 0.4872], ["O", 0.5605, 0.4617, 0.6615], ["O", 0.678, 0.9094, 0.6922], ["In", 0.1604, 0.8019, 0.6338], ["O", 0.3774, 0.9592, 0.9135], ["O", 0.2058, 0.9318, 0.6015], ["In", 0.4362, 0.7215, 0.6604], ["O", 0.5888, 0.6197, 0.9807], ["O", 0.7092, 0.7554, 0.7802], ["O", 0.2125, 0.374, 0.6613], ["O", 0.5468, 0.894, 0.7748], ["In", 0.2301, 0.8881, 0.7193], ["O", 0.1741, 0.0518, 0.9599], ["O", 0.3091, 0.8057, 0.763], ["O", 0.9495, 0.4647, 0.9292], ["O", 0.6073, 0.6028, 0.4684], ["Si", 0.7614, 0.8587, 0.5266], ["In", 0.4415, 0.0185, 0.804], ["O", 0.4994, 0.7978, 0.5195], ["O", 0.797, 0.5331, 0.7217], ["O", 0.1237, 0.2808, 0.5819], ["O", 0.2123, 0.5889, 0.7675], ["O", 0.0975, 0.4588, 0.7174], ["O", 0.3883, 0.256, 0.6962], ["O", 0.3781, 0.8774, 0.4598], ["In", 0.9852, 0.9863, 0.7893], ["O", 0.9864, 0.3596, 0.6627], ["O", 0.4317, 0.1909, 0.9454]]}, "definitions": "The barrier for holes is the channel's valence edge less the insulator's, and that for electrons is the insulator's conduction edge less the channel's. By our own rule, the glass's valence edge passes over one filled level for every 20 anions, which in oxides usually puts it 0.2 to 0.7 eV under the highest, and with nitrogen can put it further. Its conduction edge passes over up to as many empty levels that are spread over fewer than ten atoms.", "notes_on_the_results": {"why_null": "Most of this design's stacks have no gap, so charge can cross their interfaces and pin the line-up. The mean barriers are left null, as are those of each stack with no gap."}, "run_times": ["r²SCAN and HSE06 on the channel's crystal in our DFT code (8 atoms): 64 s on 16 vCPUs (AMD EPYC).", "melt, quench and vibrations of the glass with PET-MAD, 6 runs (121 atoms): 1,505 to 3,036 s each on 4 vCPUs (AMD EPYC, Intel Xeon).", "r²SCAN relaxation of the glass in our DFT code, 6 runs (121 atoms): 483 to 802 s each on 16 vCPUs (AMD EPYC, Intel Xeon).", "levels of the glass in our DFT code, once with HSE06 and twice with dielectric-dependent PBE0, 6 runs (121 atoms): 249 to 633 s each on 16 vCPUs (AMD EPYC, Intel Xeon).", "melt and quench of the insulator on the channel with PET-MAD, 10 runs (276 atoms): 669 to 1,914 s each on 16 vCPUs (AMD EPYC, Intel Xeon).", "r²SCAN relaxation of the stack in our DFT code, 10 runs (276 atoms): 491 to 1,558 s each on 16 vCPUs (AMD EPYC, Intel Xeon)."]}